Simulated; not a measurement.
{"material": "amorphous SiO₂/largely crystalline HfO₂ with an oxide layer of 50% Be and 50% Mg, at 10.9×10¹⁴ cations/cm²", "family": "thinner and thicker dipole layers between amorphous silica and largely crystalline hafnia", "design": {"dopant": "Be", "codopant": "Mg", "share": 50, "cations": 12}, "added_cations_1e14_per_cm2": {"Be": 5.44, "Mg": 5.44}, "method": "Learned potentials made this structure. NEP89 quenched the two films, and PET-MAD relaxed them, and then, with every mass set to 25 u, melted the middle of the stack at 5000 K, held it at 3200 K for 4.5 ps, cooled it to 1400 K in 9 ps and then to 100 K, and relaxed it. r²SCAN at 500 eV (PAW, Γ point, dipole correction) then relaxed it for up to 12 steps, towards 0.12 eV/Å. Atoms tagged 0 stayed where the potentials put them, and those tagged 2 moved as one body. The undoped stacks' and crystalline oxides' values were calculated beforehand in the DFT code, with the same PAW files. A threshold shift is the vacuum step of a blank, which is the same stack with a layer of HfO₂, less this stack's. The blank's layer has as many cations as this one. What HSE06 adds to the blank is taken from a blank with eight. No cell was tested for whether bonds still join the silica to the hafnia.", "check_against_measurements": "At this dose the method failed its check. With La, Al and Y, mean shifts from the blank were 0.37 V off, where predicting no shift gives 0.29, though the three came out in the measured order. From the stack with no layer, which wasn't the check's zero, they were 0.20 V off. The measured values were interpolated or scaled from other doses, and the other elements and quantities are unchecked at this one. No measured shift was compared for Be. Measured with Mg alone, in other stacks: −0.2 V (Ritzenthaler et al., ICICDT 2015) and −0.5 V (Sato et al., VLSI Symposium 2008), both at unknown doses.", "limits": "There is no silicon channel, gate metal or fixed charge, and the layer was put at the interface by hand. The potentials have no explicit long-range electrostatics. PET-MAD's energies favour large dipoles more than r²SCAN's do, so it probably exaggerates differences between layers. The slab's free faces can set its gap. The melt's height is fixed by an assumed volume for each oxide, which the added thickness mostly repeats.", "note": "This is one small glass. Its step scatters from glass to glass by 0.6 to 1.2 V, depending on the layer, so only the mean of many is a prediction. A state's shares are as the DFT code divides it among the atoms, and another division would give other shares.", "zero_of_the_shifts": "The blank only adds HfO₂ to HfO₂, which should shift nothing, yet its vacuum step lies 0.41 ± 0.05 V from that of the stack with no layer, for an unknown cause. So the zero of these shifts is unsure by about that much, and those from the blank were mostly more negative than the measured ones. This layer's mean shift is negative from the blank and positive from the stack with no layer, so the calculation doesn't show which way it moves a threshold.", "threshold_shift_of_all_cells_V": {"mean": -0.399, "standard_error": 0.084, "cells": 128, "mean_from_the_stack_with_no_layer": 0.011}, "r2SCAN": {"vacuum_step_hafnia_less_silica_eV": -1.424, "slab_gap_eV": 4.184, "highest_filled_state_shares": {"O": 0.95, "Si": 0.01, "Hf": 0.02, "Be": 0.01, "Mg": 0.01}, "lowest_empty_state_shares": {"O": 0.39, "Si": 0.0, "Hf": 0.61, "Be": 0.0, "Mg": 0.0}, "threshold_shift_V": -0.232, "largest_force_left_eV_per_angstrom": 0.08, "dopants": {"Be": {"effective_coordination_number": 3.32, "oxygen_bond_angstrom": 1.592, "share_of_its_oxygens_on_Si": 0.25, "share_of_its_oxygens_on_Hf": 0.8}, "Mg": {"effective_coordination_number": 4.07, "oxygen_bond_angstrom": 2.023, "share_of_its_oxygens_on_Si": 0.43, "share_of_its_oxygens_on_Hf": 0.57}}, "Si_O_Si_bridges": 42, "oxygens_on_one_Si": 12, "O_O_bonds": 0}, "structure_from_the_learned_potentials": {"cell_angstrom": [10.5, 10.5, 28.0], "elements": "O Si O O Si O O O O O O O Si Si O O Si Si O O Si O O O O O O Si Si O Si Si O Si Si Si O Si O O O Si Si O O O O O Si Si O O Si Si O O O O O O Si O O O O Si O O O O Si O O O O Hf O O Hf O O O O O O O Hf O O O O O O Hf O O O O Hf O O O Hf Hf O O Hf Hf O O O O O O O O Hf O Hf O Hf Hf O Hf O Hf O Hf O Hf Hf O Hf O O Hf O Hf Hf O O Hf O Hf O Be Be O Be O Mg Mg O O O Be Be O O O Mg Mg Be O Mg Mg O O", "tags": "111010100010011100000100100111111011000101011111000100100001010010110010122222112211112221212122112212111122211111121222122221212111212122211211111111111111111111111111", "positions_angstrom": [[0.218, 6.54, 11.077], [8.802, 7.252, 15.323], [10.352, 1.588, 10.686], [10.174, 3.996, 5.074], [7.158, 3.633, 12.342], [6.128, 1.006, 5.552], [4.157, 3.625, 10.273], [4.032, 7.667, 8.176], [0.287, 7.834, 7.39], [8.171, 8.088, 7.74], [3.858, 1.182, 11.731], [9.475, 1.37, 5.466], [5.433, 10.312, 6.447], [2.942, 4.051, 9.285], [9.679, 8.589, 9.764], [5.666, 2.901, 12.256], [9.619, 8.668, 8.14], [2.504, 10.096, 6.708], [2.319, 4.42, 5.453], [2.261, 8.677, 5.906], [0.765, 8.012, 5.846], [6.843, 6.896, 9.8], [1.303, 0.606, 6.335], [10.314, 9.224, 5.235], [8.114, 6.119, 14.463], [5.412, 8.695, 6.129], [7.575, 3.194, 5.376], [1.826, 6.657, 10.765], [4.738, 2.343, 11.026], [2.295, 5.386, 9.891], [6.909, 6.663, 11.397], [8.681, 1.408, 10.848], [10.128, 4.048, 9.685], [4.936, 7.294, 6.872], [4.129, 6.674, 12.938], [0.662, 3.075, 10.498], [6.409, 2.52, 7.679], [6.594, 1.3, 8.74], [6.242, 6.45, 7.319], [1.862, 2.842, 9.401], [8.523, 5.543, 8.298], [9.804, 7.888, 11.257], [10.264, 0.127, 6.119], [8.057, 1.106, 9.391], [1.205, 3.462, 11.931], [6.39, 4.483, 15.894], [5.537, 7.09, 12.148], [8.209, 7.642, 11.835], [9.132, 2.937, 5.783], [0.816, 5.0, 5.707], [6.099, 10.469, 7.93], [2.034, 7.97, 9.872], [6.217, 2.586, 6.054], [9.75, 4.507, 8.172], [8.145, 8.744, 14.957], [9.269, 3.171, 7.387], [0.504, 5.069, 7.305], [4.152, 6.164, 5.995], [0.719, 6.55, 5.142], [4.287, 9.306, 10.293], [3.755, 4.588, 6.226], [3.584, 2.642, 14.419], [2.544, 9.824, 8.3], [3.454, 4.271, 7.789], [8.64, 0.258, 11.967], [7.463, 6.754, 8.312], [4.068, 5.102, 13.287], [8.146, 2.808, 11.388], [3.888, 0.28, 6.306], [4.923, 3.544, 5.727], [3.307, 8.713, 9.205], [9.679, 10.195, 7.582], [1.52, 0.64, 18.831], [2.85, 2.481, 20.906], [0.125, 2.472, 21.1], [4.255, 7.722, 21.396], [2.883, 0.724, 22.856], [8.134, 0.724, 22.857], [0.302, 4.021, 16.556], [4.12, 9.494, 17.09], [0.118, 5.969, 21.105], [8.128, 4.223, 22.871], [6.019, 1.12, 15.11], [6.831, 4.404, 18.874], [5.71, 10.139, 12.581], [1.451, 4.722, 15.039], [9.501, 4.219, 21.396], [2.878, 4.221, 22.866], [0.444, 0.718, 22.915], [3.996, 7.56, 14.274], [2.842, 5.967, 20.908], [4.848, 6.034, 17.897], [8.092, 5.967, 20.91], [8.102, 5.979, 18.793], [8.101, 2.483, 20.91], [0.125, 9.467, 21.097], [6.845, 2.247, 17.512], [4.108, 7.832, 19.294], [1.592, 2.472, 22.488], [8.131, 7.72, 22.861], [1.479, 9.409, 16.878], [5.69, 7.727, 22.926], [3.061, 8.734, 15.611], [10.486, 0.583, 17.367], [1.666, 7.786, 18.928], [4.236, 2.24, 17.173], [4.254, 4.223, 21.395], [6.843, 2.475, 22.493], [5.371, 9.472, 21.104], [9.302, 4.384, 19.311], [2.504, 6.886, 16.566], [9.531, 9.259, 17.375], [9.407, 7.609, 19.272], [3.606, 4.126, 19.104], [0.052, 8.819, 12.292], [0.44, 7.72, 22.92], [5.381, 4.042, 17.49], [5.694, 0.723, 22.918], [9.506, 7.718, 21.393], [5.687, 4.223, 22.924], [8.07, 9.23, 18.793], [4.26, 0.725, 21.392], [2.879, 7.72, 22.863], [6.838, 5.972, 22.496], [5.376, 2.476, 21.103], [8.266, 2.674, 18.803], [5.368, 5.975, 21.109], [2.803, 9.492, 18.717], [2.849, 9.471, 20.907], [2.894, 6.115, 18.6], [0.309, 7.548, 17.373], [9.084, 0.745, 15.867], [1.591, 9.468, 22.488], [10.433, 7.406, 15.394], [8.101, 9.47, 20.908], [2.862, 2.205, 18.698], [0.437, 4.219, 22.922], [9.511, 0.72, 21.39], [6.841, 9.472, 22.49], [4.077, 0.675, 19.267], [6.795, 7.6, 18.948], [1.587, 5.967, 22.492], [7.086, 9.916, 17.256], [4.586, 0.915, 13.808], [7.157, 5.113, 11.719], [4.75, 10.217, 11.371], [2.604, 5.493, 15.775], [0.898, 5.472, 17.831], [3.2, 2.893, 16.002], [9.044, 0.643, 19.154], [0.132, 0.121, 12.025], [7.524, 9.413, 13.055], [3.139, 10.283, 14.419], [8.689, 6.742, 16.967], [8.969, 3.92, 15.878], [5.367, 7.27, 18.584], [8.274, 9.874, 16.117], [2.764, 6.854, 12.057], [7.417, 3.543, 13.9], [1.788, 2.517, 16.811], [5.548, 0.643, 17.041], [2.335, 3.984, 13.408], [7.832, 4.705, 15.047], [5.634, 1.485, 10.005], [5.065, 4.064, 14.529], [7.714, 2.234, 15.578], [3.678, 4.462, 16.206], [9.999, 2.495, 17.778]]}, "structure_after_r2SCAN": {"cell_angstrom": [10.5, 10.5, 28.0], "elements": "O Si O O Si O O O O O O O Si Si O O Si Si O O Si O O O O O O Si Si O Si Si O Si Si Si O Si O O O Si Si O O O O O Si Si O O Si Si O O O O O O Si O O O O Si O O O O Si O O O O Hf O O Hf O O O O O O O Hf O O O O O O Hf O O O O Hf O O O Hf Hf O O Hf Hf O O O O O O O O Hf O Hf O Hf Hf O Hf O Hf O Hf O Hf Hf O Hf O O Hf O Hf Hf O O Hf O Hf O Be Be O Be O Mg Mg O O O Be Be O O O Mg Mg Be O Mg Mg O O", "tags": "111010100010011100000100100111111011000101011111000100100001010010110010122222112211112221212122112212111122211111121222122221212111212122211211111111111111111111111111", "positions_angstrom": [[0.237, 6.638, 11.159], [8.907, 7.304, 15.144], [10.334, 1.561, 10.622], [10.174, 3.996, 5.074], [7.361, 3.677, 12.248], [6.128, 1.006, 5.552], [4.24, 3.718, 10.254], [4.032, 7.667, 8.176], [0.287, 7.834, 7.39], [8.171, 8.088, 7.74], [3.916, 1.331, 11.708], [9.475, 1.37, 5.466], [5.433, 10.312, 6.447], [2.966, 4.08, 9.304], [9.684, 8.606, 9.755], [5.776, 3.074, 12.291], [9.619, 8.668, 8.14], [2.504, 10.096, 6.708], [2.319, 4.42, 5.453], [2.261, 8.677, 5.906], [0.765, 8.012, 5.846], [6.873, 6.919, 9.8], [1.303, 0.606, 6.335], [10.314, 9.224, 5.235], [8.23, 6.132, 14.327], [5.412, 8.695, 6.129], [7.575, 3.194, 5.376], [1.821, 6.715, 10.758], [4.846, 2.475, 11.045], [2.286, 5.37, 9.986], [6.992, 6.718, 11.393], [8.675, 1.403, 10.761], [10.178, 4.057, 9.669], [4.936, 7.294, 6.872], [4.145, 6.744, 12.84], [0.661, 3.028, 10.468], [6.409, 2.52, 7.679], [6.594, 1.3, 8.74], [6.242, 6.45, 7.319], [1.923, 2.84, 9.439], [8.523, 5.543, 8.298], [9.84, 8.01, 11.273], [10.264, 0.127, 6.119], [8.057, 0.973, 9.339], [1.115, 3.332, 11.955], [6.405, 4.386, 15.512], [5.585, 7.076, 12.099], [8.232, 7.76, 11.827], [9.132, 2.937, 5.783], [0.816, 5.0, 5.707], [6.099, 10.469, 7.93], [1.996, 7.941, 9.762], [6.217, 2.586, 6.054], [9.75, 4.507, 8.172], [8.221, 8.788, 14.806], [9.269, 3.171, 7.387], [0.504, 5.069, 7.305], [4.152, 6.164, 5.995], [0.719, 6.55, 5.142], [4.234, 9.346, 10.283], [3.755, 4.588, 6.226], [3.545, 2.67, 14.278], [2.544, 9.824, 8.3], [3.454, 4.271, 7.789], [8.574, 0.417, 12.027], [7.463, 6.754, 8.312], [3.931, 5.172, 13.138], [8.084, 2.862, 11.074], [3.888, 0.28, 6.306], [4.923, 3.544, 5.727], [3.289, 8.71, 9.189], [9.679, 10.195, 7.582], [1.628, 0.708, 18.653], [2.956, 2.551, 20.692], [0.231, 2.542, 20.887], [4.361, 7.792, 21.183], [2.989, 0.794, 22.644], [8.24, 0.794, 22.644], [0.343, 4.089, 16.498], [4.209, 9.557, 16.888], [0.224, 6.039, 20.892], [8.234, 4.293, 22.658], [6.045, 1.15, 14.944], [6.928, 4.486, 18.588], [5.668, 10.166, 12.504], [1.419, 4.775, 14.937], [9.608, 4.289, 21.183], [2.985, 4.291, 22.653], [0.55, 0.787, 22.702], [4.126, 7.613, 14.189], [2.948, 6.036, 20.695], [4.96, 6.109, 17.632], [8.198, 6.037, 20.697], [8.202, 6.04, 18.585], [8.207, 2.553, 20.697], [0.231, 9.537, 20.884], [6.902, 2.291, 17.327], [4.226, 7.893, 19.076], [1.698, 2.542, 22.275], [8.237, 7.79, 22.648], [1.558, 9.465, 16.736], [5.796, 7.797, 22.712], [3.119, 8.769, 15.46], [10.582, 0.627, 17.209], [1.779, 7.848, 18.748], [4.31, 2.313, 16.965], [4.361, 4.293, 21.182], [6.949, 2.545, 22.28], [5.477, 9.542, 20.891], [9.409, 4.455, 19.092], [2.54, 6.942, 16.379], [9.605, 9.321, 17.171], [9.512, 7.682, 19.067], [3.746, 4.196, 18.908], [0.06, 9.001, 12.264], [0.546, 7.79, 22.707], [5.467, 4.106, 17.216], [5.8, 0.793, 22.705], [9.612, 7.788, 21.18], [5.794, 4.293, 22.711], [8.15, 9.289, 18.593], [4.366, 0.795, 21.179], [2.985, 7.79, 22.65], [6.944, 6.042, 22.283], [5.482, 2.546, 20.89], [8.348, 2.754, 18.573], [5.474, 6.045, 20.896], [2.9, 9.556, 18.53], [2.955, 9.54, 20.694], [3.013, 6.173, 18.399], [0.403, 7.619, 17.208], [9.2, 0.809, 15.67], [1.697, 9.537, 22.275], [10.536, 7.488, 15.216], [8.207, 9.54, 20.695], [2.962, 2.276, 18.508], [0.543, 4.289, 22.709], [9.618, 0.789, 21.177], [6.947, 9.542, 22.277], [4.197, 0.748, 19.053], [6.889, 7.655, 18.743], [1.693, 6.037, 22.279], [7.184, 9.994, 17.064], [4.546, 0.926, 13.722], [7.332, 5.191, 11.73], [4.737, 10.303, 11.289], [2.606, 5.546, 15.61], [1.027, 5.523, 17.716], [3.236, 2.962, 15.854], [9.125, 0.699, 18.951], [0.058, 0.332, 12.265], [7.482, 9.501, 12.997], [3.049, 10.305, 14.252], [8.801, 6.825, 16.788], [8.945, 4.024, 15.972], [5.471, 7.339, 18.341], [8.402, 9.922, 15.955], [2.804, 7.07, 11.985], [7.919, 3.469, 13.711], [1.862, 2.6, 16.665], [5.626, 0.7, 16.885], [2.257, 4.0, 13.326], [7.953, 4.702, 14.89], [5.699, 1.551, 10.043], [4.983, 4.077, 14.251], [7.754, 2.251, 15.386], [3.704, 4.534, 16.022], [10.125, 2.517, 17.655]]}, "run_times": ["melt and quench of 2 cells with the learned potential PET-MAD, 64 runs (168 atoms): 2,767 to 6,503 s each on 4 vCPUs (AMD EPYC, Intel Xeon).", "r²SCAN relaxation, 128 runs (168 atoms): 121 to 727 s each on 16 vCPUs (AMD EPYC, Intel Xeon).", "HSE06 single point, 4 runs (168 atoms): 395 to 955 s each on 16 vCPUs (AMD EPYC, Intel Xeon)."]}